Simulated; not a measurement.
{"title": "HCl splitting its H–Cl bond, from starts over GaCl₂ and P, on bare GaP(110) (after 2 HCl)", "sort": "a cation's further halogenation", "process": "chemical etching, by neutral molecules or atoms in a vacuum, with no ions, light or solvent", "equation": "*GaCl₂ + HCl(g) → *GaCl₂–Cl + H (on 1 P), where Cl65 is shared with Ga52", "notation": "A star marks an atom that is bound to the rest of the solid, a dot a dangling bond, and (g) one molecule or atom in the gas. A cation is written with every halogen that touches it, shared ones included, and without its other anions, so that isn't its valence.", "surface": "bare GaP(110). The surface had already been through *Ga + *P + HCl(g) → *Ga–Cl + *P–H. Then came *GaCl + *P + HCl(g) → *GaCl–Cl + *P–H. Each earlier step gave the lowest such product that a search found, whatever its barrier.", "molecules": ["HCl, hydrogen chloride"], "series": [{"series": "A molecule parts over two of the surface's atoms (the etchant: HCl; the proton's relay: none; the earlier steps: 2 × HCl on one cation; the atoms to which its halves are drawn: a cation and P)", "what_changes": "the surface and its site", "here": "bare GaP(110); Ga and P"}, {"series": "A molecule parts over two of the surface's atoms (the etchant: HCl; the proton's relay: none; the surface: bare GaP(110); the atoms to which its halves are drawn: Ga and P; the earlier steps' gas: HCl)", "what_changes": "the number of earlier steps on that atom", "here": "2"}, {"series": "A molecule parts over two of the surface's atoms (the etchant: HX; the proton's relay: none; the surface: bare GaP(110); the earlier steps: 2 × HX on one Ga; the atoms to which its halves are drawn: Ga and P)", "what_changes": "the halogen X", "here": "Cl"}], "method": {"slab": "The slab was cut from the bulk crystal, with 5 atomic layers and a bare, relaxed back. The lowest 2 are held. For this record DFT relaxed all but the 24 held atoms of the slab's 64 (Ga₃₀P₃₀H₂Cl₂), in a periodic cell of 11.53 by 10.87 Å at 90° (1.25 nm²) that is 25 Å high.", "dft": "Plane-wave PAW DFT, with a cutoff of 510 eV (around which the plane waves fade out), a 2×2 mesh of k-points shifted from Γ by 0.5 and 0.5 of a step, Gaussian smearing of 0.01 eV and a dipole correction. Each gas is one molecule in a box, at the same cutoff. Structures were converged on r²SCAN+rVV10's own forces, to 0.03 eV/Å unless a doubt says otherwise, by our optimiser, in which a learned potential only chooses the next point. Each energy is then a single point with a search for lower electronic states, magnetic ones included. The values in HSE06-D3(BJ), rev-vdW-DF2, RPBE and ωB97M-V are such single points on r²SCAN+rVV10's structures, and not those methods' own minima or saddles. RPBE has no dispersion term, so can put a state that dispersion binds, as it does a large adsorbed molecule, far too high.", "search": "Paths were searched with the potential PET-MAD (PET-MAD-S 1.6, learned from r²SCAN without spin), with D3(BJ) added. From 4 choices of reacting atoms it relaxed 101 poses with the bonds half made, tried to climb from 8 of them to saddles, and drove the bonds from 10 other starts, and found 13 paths, repeats included. 5 of the lowest paths were then tried in DFT. The record gives one that runs downhill from the gas if there is one, and otherwise the lowest, preferring those without side reactions. Each saddle has a negative curvature in DFT, and was followed down on both sides. A lower path, or another reaction altogether, may exist. Any barrier between the gas and the path's start wasn't searched for in DFT. Beside those counts, a second search from 26 new starts, with another learned potential, offered DFT two further paths.", "zero_point_terms": "They are harmonic, from the vibrations of 13 atoms at and around the reacting bonds, with all the others held.", "warnings": "The optimiser's points go through the program's interface for dynamics, which can warn of a trajectory's energy whenever the search jumps to an unrelated structure. A real change of electronic state at a given structure shows against its single point, and is then listed as a doubt."}, "known_errors": ["This sort of step hasn't been checked against measurements. Where 17 saddles from the same search were set against experiments, mostly for small molecules on silicon and metals, r²SCAN+rVV10's energy from the gas was off by 0.38 eV on average (70% of their mean size), and too low in 16.", "In a random 44 steps with a whole barrier, a harder search from another seed moved that by a mean 0.04 eV (3%), and lowered no highest saddle by over 0.05 eV, but in two it found only a barrier 0.3 or 0.5 eV (5 or 48%) higher. Of eight with a partial or stray path, it lowered one by 1.05 eV (75% of those barriers' mean). Of 11 with no barrier, it gave a saddle in one. ", "Energies are electronic ones, extrapolated to no smearing, with no zero-point, thermal or entropy terms and no spin–orbit coupling. They hold for this slab and coverage, and the slab's size wasn't varied for this case.", "A surface that earlier steps prepared may not be in its lowest form. "], "reacting_bonds": {"mechanism_searched": "The molecule's Cl goes to Ga. Its H is drawn towards P, but may end elsewhere.", "site_and_mechanism": "over two atoms that aren't bonded", "bonds_to_form": ["Ga49–Cl65"], "bonds_to_break": ["Cl65–H66"], "pairs_that_the_search_drew_together": ["P56–H66"]}, "outcome": "Two saddles were found on the path. On its path the gas has already split at other atoms by intermediate 1, at -1.93 eV in r²SCAN+rVV10, and the way on to the named cation is uphill.", "values": [{"quantity": "barrier", "definition": "The energy of saddle 2 less that of intermediate 1. It's the path's largest rise from a minimum to a later saddle.", "eV": {"r²SCAN+rVV10": 1.29, "HSE06-D3(BJ)": 1.35, "rev-vdW-DF2": 1.16, "RPBE": 1.12, "ωB97M-V": 1.24}, "agreement": "The slab's 4 methods with dispersion span 0.19 eV, or 15% of r²SCAN+rVV10's value.", "zero_point_term_to_add_eV": {"r²SCAN+rVV10": -0.02}}, {"quantity": "saddle's energy from the gas", "definition": "The energy of saddle 1 less that of the reactants apart. It's negative where the saddle lies below the gas's level.", "eV": {"r²SCAN+rVV10": -0.26, "HSE06-D3(BJ)": -0.25, "rev-vdW-DF2": -0.17, "RPBE": 0.28, "ωB97M-V": -0.03}, "agreement": "The slab's 4 methods with dispersion agree on the sign, and span 0.23 eV, or 88% of r²SCAN+rVV10's value. RPBE, without dispersion, has the opposite sign to r²SCAN+rVV10.", "zero_point_term_to_add_eV": {"r²SCAN+rVV10": -0.04}}, {"quantity": "reverse barrier", "definition": "The energy of saddle 1 less that of intermediate 1. It's the largest such rise on the way back from the path's end.", "eV": {"r²SCAN+rVV10": 1.66, "HSE06-D3(BJ)": 1.74, "rev-vdW-DF2": 1.55, "RPBE": 1.53, "ωB97M-V": 1.9}, "agreement": "The slab's 4 methods with dispersion span 0.35 eV, or 21% of r²SCAN+rVV10's value.", "zero_point_term_to_add_eV": {"r²SCAN+rVV10": -0.11}}, {"quantity": "adsorption energy", "definition": "The energy of the adsorbed complex less that of the reactants apart. It's negative where the gas binds, before it reacts. Only places near the reacting sites were searched.", "eV": {"HSE06-D3(BJ)": -0.69, "rev-vdW-DF2": -0.58, "RPBE": -0.1, "ωB97M-V": -0.62}, "zero_point_term_to_add_eV": {"r²SCAN+rVV10": 0.05}}, {"quantity": "reaction energy", "definition": "The energy of the path's end less that of the reactants apart. It's negative where the step releases energy. The product is the minimum in which this path ends, and may not be the lowest.", "eV": {"r²SCAN+rVV10": -0.94, "HSE06-D3(BJ)": -0.92, "rev-vdW-DF2": -0.81, "RPBE": -0.37, "ωB97M-V": -0.99}, "agreement": "The slab's 4 methods with dispersion agree on the sign, and span 0.18 eV, or 19% of r²SCAN+rVV10's value. RPBE, without dispersion, has the same sign as r²SCAN+rVV10.", "zero_point_term_to_add_eV": {"r²SCAN+rVV10": 0.07}}], "rate_constants": {"about": "log₁₀ of rates in s⁻¹ over one saddle at one site, by harmonic transition-state theory. Each takes its method's energies, and r²SCAN+rVV10's quantum vibrations of the atoms that the zero-point terms cover, with those under 50 cm⁻¹ raised to that. The spread is that of the methods with dispersion. It isn't the whole error, since tunnelling, other paths, anharmonic motion and the other atoms' entropy are left out. None is given where a barrier is too low for the theory, or from a molecule that the method binds by under 3kT. They haven't been checked against measurements, and aren't rates of growth or etching.", "tables": [{"of": "From the gas over saddle 1. It's for a free site and an ideal gas at 1 Torr, and holds while adsorbed molecules mostly desorb again. None is given where they would mostly fill the site.", "rates": [{"celsius": 25, "log10_per_second": {"r²SCAN+rVV10": null, "HSE06-D3(BJ)": null, "rev-vdW-DF2": null, "RPBE": -1.5, "ωB97M-V": 3.8}}, {"celsius": 250, "log10_per_second": {"r²SCAN+rVV10": null, "HSE06-D3(BJ)": null, "rev-vdW-DF2": 4.6, "RPBE": 0.2, "ωB97M-V": 3.3}}, {"celsius": 600, "log10_per_second": {"r²SCAN+rVV10": 4.5, "HSE06-D3(BJ)": 4.4, "rev-vdW-DF2": 3.9, "RPBE": 1.3, "ωB97M-V": 3.1}, "spread_in_decades": 1.4}]}, {"of": "From intermediate 1 over saddle 2.", "rates": [{"celsius": 25, "log10_per_second": {"r²SCAN+rVV10": -8.9, "HSE06-D3(BJ)": -10.1, "rev-vdW-DF2": -6.7, "RPBE": -6.2, "ωB97M-V": -8.0}, "spread_in_decades": 3.4}, {"celsius": 250, "log10_per_second": {"r²SCAN+rVV10": 0.4, "HSE06-D3(BJ)": -0.3, "rev-vdW-DF2": 1.7, "RPBE": 2.0, "ωB97M-V": 0.9}, "spread_in_decades": 2.0}, {"celsius": 600, "log10_per_second": {"r²SCAN+rVV10": 5.4, "HSE06-D3(BJ)": 5.0, "rev-vdW-DF2": 6.1, "RPBE": 6.3, "ωB97M-V": 5.7}, "spread_in_decades": 1.1}]}, {"of": "Backwards from intermediate 1 over saddle 1.", "rates": [{"celsius": 25, "log10_per_second": {"r²SCAN+rVV10": -13.5, "HSE06-D3(BJ)": -14.7, "rev-vdW-DF2": -11.5, "RPBE": -11.1, "ωB97M-V": -17.4}, "spread_in_decades": 5.9}, {"celsius": 250, "log10_per_second": {"r²SCAN+rVV10": -2.0, "HSE06-D3(BJ)": -2.7, "rev-vdW-DF2": -0.9, "RPBE": -0.7, "ωB97M-V": -4.3}, "spread_in_decades": 3.4}, {"celsius": 600, "log10_per_second": {"r²SCAN+rVV10": 4.1, "HSE06-D3(BJ)": 3.7, "rev-vdW-DF2": 4.8, "RPBE": 4.9, "ωB97M-V": 2.8}, "spread_in_decades": 2.0}]}]}, "notes": ["A separate search over sites and conformers found no product of this equation alone that lies more than 0.05 eV below this path's."], "states": {"about": "All of these are r²SCAN+rVV10's, unless a key names another method. An atom's number is its place in the cell, and a bonded neighbour is any atom within about 1.3 times the sum of the covalent radii, which at a saddle can be a mere contact. Energies count from the surface before the step, with any arriving gas far away. An imaginary wavenumber is from DFT's curvature along a direction that the optimiser's model gave, so its size is a lower limit. Stiff vibrations are the harmonic ones above 1300 cm⁻¹, of the atoms around the reacting bonds alone. A slab's gap and edges are those of the whole thin slab at its k-points, surface states and underside included, so they aren't the material's own. Those points omit Γ, so they can overstate even the slab's gap, and serve only to compare states. Where a molecule has no bound empty level, its LUMO is a state of its box. The dipole is the whole cell's, and is positive where its positive end is on top.", "in_order": [{"state": "the surface before the step", "is": "a minimum", "stiff_vibrations_per_cm": [2394, 2395], "bonded_neighbours_Å": {"Ga49": "Cl61 2.14, Cl63 2.37, P55 2.35, P59 2.35", "P56": "Ga52 2.29, Ga50 2.34, Ga39 2.38"}, "bader_charges_e": {"Ga49": 1.31, "P56": -0.79}, "gap_eV": {"r²SCAN+rVV10": 1.81, "HSE06-D3(BJ)": 2.26}, "band_edges_from_the_vacuum_eV": {"r²SCAN+rVV10": {"highest_filled": -6.07, "lowest_empty": -4.26}, "HSE06-D3(BJ)": {"highest_filled": -6.31, "lowest_empty": -4.06}}, "dipole_e_Å": -0.13}, {"state": "the arriving gas", "is": "a molecule of HCl", "lengths_Å": {"Cl65–H66": 1.28}, "stiff_vibrations_per_cm": [2972], "bonded_neighbours_Å": {"Cl65": "H66 1.28", "H66": "Cl65 1.28"}, "bader_charges_e": {"Cl65": -0.29, "H66": 0.29}, "homo_lumo_gap_eV": {"r²SCAN+rVV10": 7.77, "HSE06-D3(BJ)": 8.29}}, {"state": "the adsorbed complex", "is": "a minimum off the path, the lowest that was found with the gas whole, which may lie at another site", "lengths_Å": {"Cl65–H66": 1.34, "Cl65–Ga51": 2.56, "H66–Cl61": 2.08}, "stiff_vibrations_per_cm": [2208, 2392, 2400], "bonded_neighbours_Å": {"Ga51": "P45 2.30, P57 2.32, P55 2.36, Cl65 2.56", "Cl61": "Ga49 2.20", "Cl65": "H66 1.34, Ga51 2.56", "H66": "Cl65 1.34"}, "bader_charges_e": {"Ga51": 0.96, "Cl61": -0.58, "Cl65": -0.37, "H66": 0.39, "sum over the atoms from the gas": 0.02}, "gap_eV": {"r²SCAN+rVV10": 1.87, "HSE06-D3(BJ)": 2.31}, "dipole_e_Å": 0.1, "other_bonds_since_the_reactants": "Ga51–Cl65 formed"}, {"state": "the path's start", "is": "a minimum", "energy_eV": -0.43, "lengths_Å": {"Ga49–Cl65": 4.82, "Cl65–H66": 1.3, "P56–H66": 3.27}, "other_bonds_since_the_reactants": "Ga52–Cl65 formed"}, {"state": "saddle 1", "is": "a saddle", "energy_eV": -0.26, "lengths_Å": {"Ga49–Cl65": 5.0, "Cl65–H66": 1.5, "P56–H66": 1.82}, "angles_deg": {"H66–Cl65–Ga49": 93}, "imaginary_wavenumber_per_cm": 497, "stiff_vibrations_per_cm": [2389, 2393], "bonded_neighbours_Å": {"Ga49": "Cl61 2.14, Cl63 2.39, P59 2.34, P55 2.34", "P56": "H66 1.82, Ga52 2.33, Ga50 2.34, Ga39 2.38", "Cl65": "H66 1.50, Ga52 2.54", "H66": "Cl65 1.50, P56 1.82"}, "bader_charges_e": {"Ga49": 1.3, "P56": -0.84, "Cl65": -0.47, "H66": 0.28, "sum over the atoms from the gas": -0.18}, "gap_eV": {"r²SCAN+rVV10": 1.82, "HSE06-D3(BJ)": 2.28}, "dipole_e_Å": -0.17, "other_bonds_since_the_reactants": "Ga52–Cl65 formed"}, {"state": "intermediate 1", "is": "a minimum", "energy_eV": -1.93, "lengths_Å": {"Ga49–Cl65": 4.95, "Cl65–H66": 3.9, "P56–H66": 1.41}, "stiff_vibrations_per_cm": [2328, 2399, 2409], "bonded_neighbours_Å": {"Ga49": "Cl61 2.14, Cl63 2.43, P55 2.33, P59 2.34", "P56": "H66 1.41, Ga50 2.37, Ga39 2.39, Ga52 2.39", "Cl65": "Ga52 2.21", "H66": "P56 1.41"}, "bader_charges_e": {"Ga49": 1.29, "P56": -0.11, "Cl65": -0.62, "H66": -0.47, "sum over the atoms from the gas": -1.1}, "gap_eV": {"r²SCAN+rVV10": 1.85, "HSE06-D3(BJ)": 2.3}, "dipole_e_Å": -0.24, "other_bonds_since_the_reactants": "Ga52–Cl65 formed"}, {"state": "saddle 2", "is": "a saddle", "energy_eV": -0.64, "lengths_Å": {"Ga49–Cl65": 3.02, "Cl65–H66": 3.73, "P56–H66": 1.41}, "angles_deg": {"H66–Cl65–Ga49": 102}, "imaginary_wavenumber_per_cm": 91, "stiff_vibrations_per_cm": [2330, 2358, 2413], "bonded_neighbours_Å": {"Ga49": "Cl61 2.11, Cl63 2.21, P55 2.28", "P56": "H66 1.41, Ga50 2.35, Ga39 2.37, Ga52 2.38", "Cl65": "Ga52 2.29", "H66": "P56 1.41"}, "bader_charges_e": {"Ga49": 1.38, "P56": -0.12, "Cl65": -0.64, "H66": -0.47, "sum over the atoms from the gas": -1.12}, "gap_eV": {"r²SCAN+rVV10": 1.72, "HSE06-D3(BJ)": 2.19}, "dipole_e_Å": -0.02, "other_bonds_since_the_reactants": "Ga52–Cl65 formed, and Ga49–P59 parted"}, {"state": "the path's end", "is": "a minimum", "energy_eV": -0.94, "lengths_Å": {"Ga49–Cl65": 2.31, "Cl65–H66": 3.69, "P56–H66": 1.41}, "stiff_vibrations_per_cm": [2318, 2332, 2413], "bonded_neighbours_Å": {"Ga49": "Cl61 2.13, Cl63 2.26, Cl65 2.31, P55 2.33", "P56": "H66 1.41, Ga52 2.36, Ga50 2.36, Ga39 2.38", "Cl65": "Ga49 2.31, Ga52 2.47", "H66": "P56 1.41"}, "bader_charges_e": {"Ga49": 1.46, "P56": -0.12, "Cl65": -0.6, "H66": -0.47, "sum over the atoms from the gas": -1.08}, "gap_eV": {"r²SCAN+rVV10": 1.89, "HSE06-D3(BJ)": 2.33}, "dipole_e_Å": -0.05, "other_bonds_since_the_reactants": "Ga52–Cl65 formed, and Ga49–P59 parted"}]}, "structures": {"about": "Positions in Å of the reacting groups and the atoms that hold them, with the vacuum along +z. The minima and saddles are r²SCAN+rVV10's. The slab is periodic in its plane, so two bonded atoms may be printed a cell apart.", "the path's start": "Ga39 5.60 8.16 12.07; Ga49 3.87 1.42 14.97; Ga50 3.85 5.64 13.69; Ga52 7.65 5.79 13.61; P55 5.92 1.46 13.85; P56 5.73 6.95 14.09; P59 1.79 1.52 13.90; Cl61 3.86 0.40 16.85; Cl63 3.96 3.78 15.53; Cl65 7.48 4.43 16.05; H66 6.18 4.35 16.01", "saddle 1": "Ga39 5.60 8.23 12.07; Ga49 3.84 1.48 14.99; Ga50 3.81 5.54 13.72; Ga52 7.74 5.69 13.60; P55 5.91 1.53 13.91; P56 5.74 6.82 13.98; P59 1.77 1.51 13.89; Cl61 3.83 0.45 16.86; Cl63 3.79 3.82 15.51; Cl65 7.28 4.97 15.99; H66 6.41 6.10 15.51", "saddle 2": "Ga39 5.60 8.26 11.91; Ga49 4.98 2.39 15.63; Ga50 3.67 5.63 13.63; Ga52 7.75 5.51 13.86; P55 6.07 1.53 13.82; P56 5.73 6.76 13.74; P59 2.03 1.41 14.04; Cl61 5.00 1.51 17.55; Cl63 3.68 4.18 15.69; Cl65 7.29 4.33 15.76; H66 5.65 7.56 14.91", "the path's end": "Ga39 5.60 8.26 11.90; Ga49 5.69 2.87 15.83; Ga50 3.68 5.59 13.68; Ga52 7.78 5.60 13.70; P55 6.08 1.59 13.91; P56 5.73 6.76 13.73; P59 2.05 1.37 14.01; Cl61 5.68 1.94 17.74; Cl63 3.85 4.18 15.69; Cl65 7.41 4.41 15.84; H66 5.71 7.55 14.90"}, "run_times": ["search for the lowest product with the learned potential PET-MAD and D3(BJ), 3 runs (62 to 66 atoms): 86 to 229 s each on 16 vCPUs (AMD EPYC, Intel Xeon).", "r²SCAN+rVV10 relaxation, with the learned potential PET-MAD choosing the steps, 12 runs (60 to 66 atoms): 39 to 152 s each on 16 vCPUs (AMD EPYC, Intel Xeon, Intel Xeon 6975P-C).", "r²SCAN+rVV10 single point, with a search for lower electronic states, 17 runs (60 to 66 atoms): 67 to 231 s each on 16 vCPUs (AMD EPYC, Intel Xeon, Intel Xeon 6975P-C, Intel Xeon Platinum 8488C).", "r²SCAN+rVV10 relaxation of a molecule in the DFT code, with the learned potential PET-MAD choosing the steps (2 atoms): 11 s on 8 vCPUs (AMD EPYC).", "r²SCAN+rVV10 single point of a molecule in the DFT code, with a search for lower electronic states (2 atoms): 14 s on 8 vCPUs (AMD EPYC).", "relaxations with the learned potential PET-MAD and D3(BJ) (64 atoms): 69 s on 8 vCPUs (Intel Xeon).", "search for the step's paths with the learned potential PET-MAD and D3(BJ) (66 atoms): 1,957 s on 16 vCPUs (AMD EPYC).", "starts for a second search with the learned potential PET-MAD and D3(BJ) (66 atoms): 111 s on 8 vCPUs (Intel Xeon).", "searches for saddles and their ends with a learned potential, and not DFT (66 atoms): 15 s on one shared H100.", "single points on a second search's paths with the learned potential PET-MAD and D3(BJ) (66 atoms): 25 s on 4 vCPUs (Intel Xeon).", "r²SCAN+rVV10 search for saddles and their ends in the DFT code, with the learned potential PET-MAD choosing the steps (66 atoms): 1,158 s on 16 vCPUs (Intel Xeon 6975P-C).", "rev-vdW-DF2 single point of a molecule in the DFT code, with a search for lower electronic states (2 atoms): 8 s on 8 vCPUs (AMD EPYC).", "RPBE single point of a molecule in the DFT code, with a search for lower electronic states (2 atoms): 5 s on 8 vCPUs (AMD EPYC).", "HSE06-D3(BJ) single point of a molecule in the DFT code, with a search for lower electronic states (2 atoms): 11 s on 8 vCPUs (AMD EPYC).", "ωB97M-V single point of a molecule in the DFT code, with a search for lower electronic states (2 atoms): 29 s on 8 vCPUs (AMD EPYC).", "rev-vdW-DF2 single point, with a search for lower electronic states (64 atoms): 58 s on 16 vCPUs (AMD EPYC).", "RPBE single point, with a search for lower electronic states (64 atoms): 137 s on 16 vCPUs (Intel Xeon).", "HSE06-D3(BJ) single point, with a search for lower electronic states (64 atoms): 20 s on one H100.", "ωB97M-V single point, with a search for lower electronic states (64 atoms): 38 s on one H100.", "rev-vdW-DF2 single points on 5 structures in the DFT code, with a search for lower electronic states (66 atoms): 450 s on 16 vCPUs (Intel Xeon).", "RPBE single points on 5 structures in the DFT code, with a search for lower electronic states (66 atoms): 478 s on 16 vCPUs (Intel Xeon).", "HSE06-D3(BJ) single points on 5 structures in the DFT code, with a search for lower electronic states (66 atoms): 107 s on one H100.", "ωB97M-V single points on 5 structures in the DFT code, with a search for lower electronic states (66 atoms): 199 s on one H100.", "r²SCAN+rVV10 force constants by finite differences in the DFT code, 6 runs (64 to 66 atoms): 598 to 2,018 s each on 16 vCPUs (AMD EPYC, Intel Xeon).", "r²SCAN+rVV10 force constants by finite differences in the DFT code (2 atoms): 21 s on 8 vCPUs (AMD EPYC)."]}